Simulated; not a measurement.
{"material": "amorphous Ti₀.₇Ga₀.₃O₁.₈₅ on Ge", "family": "amorphous insulators on silicon, germanium and other cubic channels", "design": {"channel": "Ge", "host": "Ti", "guest": "Ga", "share": 0.3, "nitrogen": 0}, "what": "one periodic stack of amorphous Ti₀.₇Ga₀.₃O₁.₈₅ and Ge(001), with two interfaces", "formula": "Ga14Ti33Ge88O103", "method": "A stack is periodic, with two abrupt interfaces on Ge(001), and has no native oxide, interlayer, hydrogen or fixed charge. The insulator has just enough extra anions to take the electrons of the faces' cut bonds. The insulator was melted and quenched between the faces by the learned potential PET-MAD, with every mass set to 25 u, under restraints that keep the channel whole, its back bonds free of anions, the anions apart and the film unpolarised. Then r²SCAN relaxed it for up to about eight steps at one k-point, with the channel's inner planes held, and lined up the two sides by the potentials at their atoms. The insulator's edges are medians over 6 cells of the glass alone, which PET-MAD quenched and r²SCAN relaxed. They are from PBE0 with 1/ε∞ of exact exchange, in one snapshot of PET-MAD's zero-point and 300 K vibrations. The channel's edges are HSE06's at r²SCAN's lattice, with the valence edge raised as spin–orbit coupling raises r²SCAN's. The code is our DFT code, but for the channel's lattice and spin–orbit shift and the glass's ε∞, which are VASP's.", "check_against_measurements": {"summary": "This method failed its check, against internal photoemission from one group on 12 channels and photoemission from seven groups on silicon. Between channels, a change in the insulator's conduction edge over the channel's valence edge was 0.68 eV off (root mean square), where 0.5 was allowed and predicting no change gives 0.70. A change of insulator was 0.69 eV off for electrons, against 0.64, and 0.87 for holes, against 0.92. Without silica, both were about twice as far off as predicting no change. Against internal photoemission, the conduction edges of insulators other than silica lay 0.5 eV too low on silicon, on average, and 0.5 eV too high on germanium. Barriers for holes were 0.7 eV too high on average, and Al₂O₃'s and HfO₂'s on silicon 0.9 to 2.3 eV too high. Nine of the alloy channels weren't compared, SiGe among them. The channel's gap, which the barrier for electrons subtracts, is unchecked, as are the density, the permittivity and the bonds.", "properties": {}}, "caveats": ["The potential feels no long-range field, and it sets where the ions near the interface end up, and so the interface's dipole. Melting eight pairs again in r²SCAN moved their mean barriers by up to 0.7 eV, and the standard errors leave that out.", "A stack has a gap if r²SCAN gives it over 0.3 eV at its one k-point. The others are averaged in, and the mean is unsound if they are the majority.", "By our own rule, a cell is partly crystallised if its cations' strongest Bragg peak is over half a perfect crystal's. Glassy ones have 0.15 to 0.4 of it, and some lie between.", "The hybrid's gaps of these glasses can miss those of real films by about 2 eV either way. Silica's is 9.9 eV against a measured 8.9 (Afanas'ev and Stesmans, 2000)."], "this_stack": {"electron_barrier_ev": 1.099, "hole_barrier_ev": 3.303, "r2scan_gap_at_one_k_point_ev": 0.364}, "mean_of_all_stacks": {"electron_barrier_ev": 1.194, "hole_barrier_ev": 3.208, "percent_with_a_gap": 100.0}, "partly_crystallised": false, "strongest_bragg_peak_of_the_cations": 0.172, "mean_atom_of_the_channel_faces": {"bonds_to_insulator_anions": 2.125, "bonds_to_insulator_cations": 0.0, "bonds_along_the_face": 0.0, "share_with_under_four_bonds": 0.0}, "largest_force_left_ev_angstrom": 0.16, "quench_ps": 15.0, "structure_from_learned_potential": {"lattice_angstrom": [[11.361, 0.0, 0.0], [0.0, 11.361, 0.0], [0.0, 0.0, 33.248]], "sites_fractional": [["Ge", 0.978, 0.9794, 0.4343], ["Ge", 0.2727, 0.2606, 0.4279], ["Ge", 0.9857, 0.4938, 0.4384], ["Ge", 0.2788, 0.7784, 0.4276], ["Ge", 0.4923, 0.9791, 0.4244], ["Ge", 0.7818, 0.2733, 0.4298], ["Ge", 0.4683, 0.4747, 0.4265], ["Ge", 0.7735, 0.7698, 0.4301], ["Ge", 0.1235, 0.3789, 0.3907], ["Ge", 0.3807, 0.1239, 0.384], ["Ge", 0.1249, 0.8789, 0.3858], ["Ge", 0.371, 0.6249, 0.385], ["Ge", 0.6277, 0.3755, 0.3883], ["Ge", 0.8778, 0.1221, 0.3861], ["Ge", 0.6292, 0.8666, 0.3839], ["Ge", 0.884, 0.6274, 0.3887], ["Ge", 0.0028, 0.2514, 0.3445], ["Ge", 0.2494, 0.0021, 0.3424], ["Ge", 0.004, 0.7501, 0.343], ["Ge", 0.2446, 0.4996, 0.3436], ["Ge", 0.5057, 0.2515, 0.343], ["Ge", 0.7496, 0.0006, 0.3427], ["Ge", 0.5005, 0.7451, 0.3421], ["Ge", 0.7526, 0.5038, 0.3449], ["Ge", 0.125, 0.125, 0.299], ["Ge", 0.375, 0.375, 0.299], ["Ge", 0.125, 0.625, 0.299], ["Ge", 0.375, 0.875, 0.299], ["Ge", 0.625, 0.125, 0.299], ["Ge", 0.875, 0.375, 0.299], ["Ge", 0.625, 0.625, 0.299], ["Ge", 0.875, 0.875, 0.299], ["Ge", 0.0, 0.0, 0.2563], ["Ge", 0.25, 0.25, 0.2563], ["Ge", 0.0, 0.5, 0.2563], ["Ge", 0.25, 0.75, 0.2563], ["Ge", 0.5, 0.0, 0.2563], ["Ge", 0.75, 0.25, 0.2563], ["Ge", 0.5, 0.5, 0.2563], ["Ge", 0.75, 0.75, 0.2563], ["Ge", 0.125, 0.375, 0.2136], ["Ge", 0.375, 0.125, 0.2136], ["Ge", 0.125, 0.875, 0.2136], ["Ge", 0.375, 0.625, 0.2136], ["Ge", 0.625, 0.375, 0.2136], ["Ge", 0.875, 0.125, 0.2136], ["Ge", 0.625, 0.875, 0.2136], ["Ge", 0.875, 0.625, 0.2136], ["Ge", 0.0, 0.25, 0.1708], ["Ge", 0.25, 0.0, 0.1708], ["Ge", 0.0, 0.75, 0.1708], ["Ge", 0.25, 0.5, 0.1708], ["Ge", 0.5, 0.25, 0.1708], ["Ge", 0.75, 0.0, 0.1708], ["Ge", 0.5, 0.75, 0.1708], ["Ge", 0.75, 0.5, 0.1708], ["Ge", 0.125, 0.125, 0.1281], ["Ge", 0.375, 0.375, 0.1281], ["Ge", 0.125, 0.625, 0.1281], ["Ge", 0.375, 0.875, 0.1281], ["Ge", 0.625, 0.125, 0.1281], ["Ge", 0.875, 0.375, 0.1281], ["Ge", 0.625, 0.625, 0.1281], ["Ge", 0.875, 0.875, 0.1281], ["Ge", 0.9988, 0.9995, 0.0843], ["Ge", 0.2585, 0.244, 0.0849], ["Ge", 0.0006, 0.5004, 0.0875], ["Ge", 0.2445, 0.7585, 0.0846], ["Ge", 0.4975, 0.0008, 0.0845], ["Ge", 0.7571, 0.2477, 0.086], ["Ge", 0.502, 0.4991, 0.0856], ["Ge", 0.7505, 0.7491, 0.0854], ["Ge", 0.1399, 0.3841, 0.0494], ["Ge", 0.3766, 0.1213, 0.0372], ["Ge", 0.1195, 0.8821, 0.0375], ["Ge", 0.383, 0.6377, 0.0478], ["Ge", 0.6312, 0.3721, 0.045], ["Ge", 0.894, 0.1396, 0.042], ["Ge", 0.6311, 0.8807, 0.0449], ["Ge", 0.8746, 0.6204, 0.0444], ["Ge", 0.0198, 0.2856, 0.0012], ["Ge", 0.2139, 0.0381, 0.9933], ["Ge", 0.0142, 0.7192, 0.0], ["Ge", 0.2559, 0.5179, 0.0077], ["Ge", 0.5415, 0.2255, 0.0016], ["Ge", 0.75, 0.0195, 0.0065], ["Ge", 0.4973, 0.7636, 0.0044], ["Ge", 0.7765, 0.469, 0.0012], ["O", 0.1295, 0.6041, 0.9904], ["O", 0.3067, 0.8066, 0.8049], ["Ti", 0.0901, 0.5293, 0.852], ["O", 0.7328, 0.7804, 0.9148], ["Ti", 0.2748, 0.9532, 0.8187], ["O", 0.9752, 0.1098, 0.4721], ["O", 0.2106, 0.7481, 0.6493], ["O", 0.2274, 0.9797, 0.944], ["O", 0.7557, 0.1478, 0.6621], ["O", 0.676, 0.4743, 0.5295], ["O", 0.0735, 0.3745, 0.9547], ["O", 0.5017, 0.834, 0.6134], ["Ti", 0.9689, 0.8171, 0.8164], ["O", 0.8746, 0.2899, 0.5533], ["O", 0.1252, 0.1806, 0.6166], ["O", 0.0766, 0.145, 0.9066], ["O", 0.3278, 0.0107, 0.6167], ["O", 0.541, 0.0913, 0.6123], ["Ti", 0.1915, 0.047, 0.5889], ["O", 0.3773, 0.7156, 0.9141], ["Ti", 0.9674, 0.9043, 0.7311], ["O", 0.8513, 0.1482, 0.8311], ["Ti", 0.0625, 0.6081, 0.7338], ["O", 0.7764, 0.0573, 0.5313], ["O", 0.7654, 0.0412, 0.9041], ["O", 0.04, 0.3762, 0.8228], ["Ti", 0.7248, 0.7367, 0.8543], ["Ga", 0.8577, 0.0939, 0.7774], ["O", 0.989, 0.072, 0.7428], ["O", 0.4256, 0.0143, 0.8202], ["Ti", 0.5622, 0.0536, 0.7774], ["Ti", 0.8812, 0.159, 0.516], ["O", 0.8818, 0.5352, 0.5658], ["O", 0.7496, 0.5042, 0.9481], ["O", 0.5115, 0.2473, 0.6703], ["O", 0.8449, 0.9109, 0.6998], ["O", 0.9978, 0.3748, 0.6245], ["Ga", 0.7322, 0.0282, 0.695], ["O", 0.0398, 0.1432, 0.544], ["Ga", 0.0948, 0.5036, 0.6407], ["O", 0.0951, 0.6053, 0.5984], ["O", 0.514, 0.5489, 0.4699], ["O", 0.1096, 0.9122, 0.6025], ["Ga", 0.0458, 0.5393, 0.9406], ["O", 0.1972, 0.1088, 0.8439], ["Ti", 0.2352, 0.8152, 0.6953], ["O", 0.2357, 0.5556, 0.8255], ["O", 0.4771, 0.1607, 0.7495], ["Ti", 0.4706, 0.9636, 0.6405], ["O", 0.8815, 0.3802, 0.4489], ["O", 0.8023, 0.4493, 0.829], ["O", 0.5469, 0.907, 0.7625], ["Ti", 0.1328, 0.0844, 0.5008], ["Ga", 0.5195, 0.8367, 0.715], ["O", 0.5128, 0.6784, 0.7181], ["Ti", 0.7701, 0.4128, 0.5673], ["O", 0.7144, 0.0811, 0.7507], ["O", 0.9481, 0.4996, 0.8934], ["O", 0.1218, 0.9291, 0.7058], ["Ti", 0.7973, 0.459, 0.8912], ["Ti", 0.1263, 0.996, 0.8898], ["O", 0.3867, 0.8813, 0.4458], ["O", 0.1768, 0.3504, 0.8773], ["O", 0.8286, 0.9289, 0.9723], ["Ti", 0.3628, 0.8718, 0.9243], ["O", 0.0951, 0.9403, 0.4709], ["O", 0.4322, 0.5678, 0.7917], ["O", 0.1405, 0.1784, 0.9825], ["O", 0.4159, 0.4613, 0.8849], ["O", 0.021, 0.6505, 0.8312], ["O", 0.2207, 0.4154, 0.655], ["Ga", 0.292, 0.6618, 0.7855], ["O", 0.8896, 0.9266, 0.7837], ["O", 0.6435, 0.117, 0.9843], ["Ti", 0.1965, 0.2581, 0.8282], ["O", 0.5944, 0.8072, 0.8442], ["Ti", 0.1515, 0.1073, 0.7352], ["Ti", 0.451, 0.8076, 0.5614], ["Ga", 0.6691, 0.6462, 0.9346], ["Ga", 0.6377, 0.2166, 0.6355], ["Ga", 0.5315, 0.9506, 0.8562], ["O", 0.6397, 0.0579, 0.8314], ["O", 0.0936, 0.413, 0.5519], ["O", 0.5945, 0.9454, 0.6813], ["Ga", 0.6423, 0.1104, 0.5024], ["O", 0.2331, 0.022, 0.7685], ["O", 0.5388, 0.1872, 0.5339], ["O", 0.3795, 0.888, 0.6899], ["O", 0.0823, 0.9087, 0.8358], ["O", 0.5862, 0.0256, 0.4621], ["O", 0.1421, 0.4735, 0.7494], ["O", 0.8866, 0.2799, 0.7726], ["Ga", 0.1599, 0.2719, 0.6617], ["O", 0.0055, 0.7571, 0.7574], ["O", 0.723, 0.6935, 0.473], ["O", 0.6859, 0.3457, 0.6064], ["O", 0.0492, 0.2755, 0.7041], ["O", 0.0117, 0.547, 0.4873], ["O", 0.3964, 0.8585, 0.9808], ["O", 0.5203, 0.3164, 0.9588], ["Ga", 0.3715, 0.462, 0.8305], ["Ti", 0.8456, 0.905, 0.9176], ["O", 0.0367, 0.5953, 0.683], ["Ti", 0.4576, 0.3046, 0.9096], ["O", 0.2691, 0.9164, 0.8771], ["O", 0.1987, 0.9652, 0.5331], ["O", 0.8047, 0.2999, 0.8826], ["Ti", 0.4168, 0.2566, 0.7103], ["O", 0.3747, 0.365, 0.4478], ["O", 0.2986, 0.7615, 0.5672], ["Ti", 0.0231, 0.5637, 0.5436], ["Ti", 0.8926, 0.3104, 0.8257], ["O", 0.9548, 0.6745, 0.9532], ["O", 0.1391, 0.2348, 0.7739], ["O", 0.4631, 0.9545, 0.5417], ["O", 0.9282, 0.51, 0.7527], ["Ti", 0.5134, 0.5384, 0.7428], ["O", 0.0051, 0.9187, 0.9138], ["O", 0.2627, 0.1845, 0.6983], ["O", 0.2216, 0.1802, 0.47], ["O", 0.547, 0.7009, 0.5384], ["O", 0.0692, 0.7334, 0.542], ["O", 0.8683, 0.8788, 0.4512], ["O", 0.2256, 0.6907, 0.7353], ["O", 0.2314, 0.7235, 0.474], ["O", 0.7831, 0.6818, 0.8043], ["O", 0.3275, 0.2226, 0.9218], ["O", 0.6621, 0.499, 0.7563], ["O", 0.5683, 0.6537, 0.9752], ["Ti", 0.0321, 0.2955, 0.5799], ["Ti", 0.7962, 0.54, 0.7817], ["O", 0.4329, 0.4119, 0.7258], ["O", 0.6866, 0.5844, 0.8808], ["O", 0.1605, 0.5768, 0.9023], ["Ga", 0.3211, 0.5684, 0.9161], ["Ti", 0.7175, 0.1504, 0.8702], ["O", 0.5754, 0.2275, 0.8842], ["Ti", 0.0365, 0.3518, 0.75], ["Ti", 0.6222, 0.6056, 0.5033], ["Ga", 0.1534, 0.8235, 0.5067], ["O", 0.3159, 0.4753, 0.9614], ["O", 0.8579, 0.8362, 0.8582], ["O", 0.3446, 0.3092, 0.8197], ["O", 0.4923, 0.9472, 0.9085], ["Ti", 0.1672, 0.262, 0.9234], ["O", 0.2909, 0.1508, 0.5564], ["O", 0.8765, 0.3543, 0.9923], ["Ti", 0.4405, 0.1016, 0.5632], ["Ti", 0.159, 0.7602, 0.5943], ["O", 0.7513, 0.2192, 0.4795]]}, "structure_after_r2scan": {"lattice_angstrom": [[11.361, 0.0, 0.0], [0.0, 11.361, 0.0], [0.0, 0.0, 33.248]], "sites_fractional": [["Ge", 0.9752, 0.9815, 0.4302], ["Ge", 0.267, 0.2615, 0.4249], ["Ge", 0.9783, 0.4906, 0.4345], ["Ge", 0.269, 0.7781, 0.4241], ["Ge", 0.486, 0.9757, 0.4217], ["Ge", 0.7729, 0.2723, 0.4268], ["Ge", 0.4628, 0.475, 0.423], ["Ge", 0.7693, 0.7702, 0.4276], ["Ge", 0.1198, 0.3792, 0.3892], ["Ge", 0.3765, 0.1238, 0.3833], ["Ge", 0.1195, 0.8808, 0.3833], ["Ge", 0.3653, 0.6251, 0.3833], ["Ge", 0.6225, 0.376, 0.3866], ["Ge", 0.8732, 0.1235, 0.3852], ["Ge", 0.6252, 0.8669, 0.3824], ["Ge", 0.8793, 0.6278, 0.387], ["Ge", 0.0006, 0.2504, 0.3433], ["Ge", 0.2483, 0.0007, 0.341], ["Ge", 0.0021, 0.7486, 0.3415], ["Ge", 0.2425, 0.4978, 0.3419], ["Ge", 0.5028, 0.2497, 0.3418], ["Ge", 0.7483, 0.9995, 0.3416], ["Ge", 0.4985, 0.7434, 0.3409], ["Ge", 0.7506, 0.5024, 0.3435], ["Ge", 0.125, 0.125, 0.299], ["Ge", 0.375, 0.375, 0.299], ["Ge", 0.125, 0.625, 0.299], ["Ge", 0.375, 0.875, 0.299], ["Ge", 0.625, 0.125, 0.299], ["Ge", 0.875, 0.375, 0.299], ["Ge", 0.625, 0.625, 0.299], ["Ge", 0.875, 0.875, 0.299], ["Ge", 0.0, 0.0, 0.2563], ["Ge", 0.25, 0.25, 0.2563], ["Ge", 0.0, 0.5, 0.2563], ["Ge", 0.25, 0.75, 0.2563], ["Ge", 0.5, 0.0, 0.2563], ["Ge", 0.75, 0.25, 0.2563], ["Ge", 0.5, 0.5, 0.2563], ["Ge", 0.75, 0.75, 0.2563], ["Ge", 0.125, 0.375, 0.2136], ["Ge", 0.375, 0.125, 0.2136], ["Ge", 0.125, 0.875, 0.2136], ["Ge", 0.375, 0.625, 0.2136], ["Ge", 0.625, 0.375, 0.2136], ["Ge", 0.875, 0.125, 0.2136], ["Ge", 0.625, 0.875, 0.2136], ["Ge", 0.875, 0.625, 0.2136], ["Ge", 0.0, 0.25, 0.1708], ["Ge", 0.25, 0.0, 0.1708], ["Ge", 0.0, 0.75, 0.1708], ["Ge", 0.25, 0.5, 0.1708], ["Ge", 0.5, 0.25, 0.1708], ["Ge", 0.75, 0.0, 0.1708], ["Ge", 0.5, 0.75, 0.1708], ["Ge", 0.75, 0.5, 0.1708], ["Ge", 0.125, 0.125, 0.1281], ["Ge", 0.375, 0.375, 0.1281], ["Ge", 0.125, 0.625, 0.1281], ["Ge", 0.375, 0.875, 0.1281], ["Ge", 0.625, 0.125, 0.1281], ["Ge", 0.875, 0.375, 0.1281], ["Ge", 0.625, 0.625, 0.1281], ["Ge", 0.875, 0.875, 0.1281], ["Ge", 0.9977, 0.9993, 0.0842], ["Ge", 0.2569, 0.2452, 0.0846], ["Ge", 0.0004, 0.5012, 0.0873], ["Ge", 0.2438, 0.7578, 0.0841], ["Ge", 0.4963, 0.0006, 0.0839], ["Ge", 0.7556, 0.2493, 0.0858], ["Ge", 0.5, 0.501, 0.0855], ["Ge", 0.7486, 0.7495, 0.0849], ["Ge", 0.1369, 0.3841, 0.0476], ["Ge", 0.3754, 0.1235, 0.0361], ["Ge", 0.1177, 0.8827, 0.0362], ["Ge", 0.3791, 0.6355, 0.0455], ["Ge", 0.6282, 0.3736, 0.0442], ["Ge", 0.8897, 0.1375, 0.0417], ["Ge", 0.6276, 0.8795, 0.0427], ["Ge", 0.8729, 0.6185, 0.0433], ["Ge", 0.012, 0.2842, 0.0012], ["Ge", 0.2106, 0.0426, 0.9931], ["Ge", 0.0119, 0.7172, 0.9991], ["Ge", 0.2511, 0.5167, 0.0046], ["Ge", 0.5396, 0.227, 0.0006], ["Ge", 0.7445, 0.0224, 0.0051], ["Ge", 0.4901, 0.7646, 0.0023], ["Ge", 0.7759, 0.4644, 0.0005], ["O", 0.1295, 0.6083, 0.9861], ["O", 0.2952, 0.8022, 0.801], ["Ti", 0.074, 0.5265, 0.8495], ["O", 0.7249, 0.7815, 0.9132], ["Ti", 0.2521, 0.9444, 0.8167], ["O", 0.9655, 0.1085, 0.4718], ["O", 0.1886, 0.7463, 0.6465], ["O", 0.2183, 0.9844, 0.9427], ["O", 0.7304, 0.1476, 0.6579], ["O", 0.6652, 0.4725, 0.5247], ["O", 0.0664, 0.3811, 0.9533], ["O", 0.4814, 0.8369, 0.6098], ["Ti", 0.9522, 0.8121, 0.8119], ["O", 0.8608, 0.2919, 0.5487], ["O", 0.109, 0.1844, 0.6139], ["O", 0.0655, 0.1527, 0.9077], ["O", 0.3076, 0.0147, 0.6108], ["O", 0.5211, 0.0901, 0.6048], ["Ti", 0.1636, 0.0449, 0.5853], ["O", 0.3626, 0.7171, 0.9103], ["Ti", 0.9446, 0.9045, 0.7278], ["O", 0.8282, 0.1481, 0.8277], ["Ti", 0.0408, 0.6062, 0.7308], ["O", 0.7586, 0.0578, 0.5295], ["O", 0.747, 0.0383, 0.8996], ["O", 0.0224, 0.3737, 0.82], ["Ti", 0.7131, 0.7383, 0.8529], ["Ga", 0.8361, 0.0922, 0.7744], ["O", 0.9695, 0.0717, 0.7398], ["O", 0.4056, 0.0112, 0.8167], ["Ti", 0.5384, 0.0515, 0.7746], ["Ti", 0.8679, 0.155, 0.5142], ["O", 0.8672, 0.5363, 0.561], ["O", 0.7436, 0.5032, 0.9471], ["O", 0.4833, 0.2369, 0.664], ["O", 0.8239, 0.9147, 0.6956], ["O", 0.9744, 0.3785, 0.6206], ["Ga", 0.7088, 0.03, 0.692], ["O", 0.0241, 0.1399, 0.5437], ["Ga", 0.0736, 0.5036, 0.6378], ["O", 0.079, 0.6035, 0.595], ["O", 0.5076, 0.5546, 0.4658], ["O", 0.0875, 0.9107, 0.601], ["Ga", 0.0384, 0.5433, 0.9386], ["O", 0.1755, 0.1051, 0.8425], ["Ti", 0.2135, 0.8141, 0.6923], ["O", 0.2178, 0.5511, 0.8216], ["O", 0.4576, 0.1578, 0.7448], ["Ti", 0.449, 0.9684, 0.6357], ["O", 0.8745, 0.3776, 0.445], ["O", 0.7845, 0.4477, 0.8264], ["O", 0.5256, 0.9064, 0.7579], ["Ti", 0.1259, 0.0882, 0.5], ["Ga", 0.4955, 0.838, 0.7101], ["O", 0.4881, 0.6788, 0.7133], ["Ti", 0.7562, 0.4133, 0.5633], ["O", 0.6929, 0.0811, 0.7475], ["O", 0.9364, 0.499, 0.8914], ["O", 0.1002, 0.9272, 0.7027], ["Ti", 0.7856, 0.4575, 0.891], ["Ti", 0.1208, 0.0057, 0.8926], ["O", 0.3787, 0.8786, 0.442], ["O", 0.1609, 0.3492, 0.8742], ["O", 0.8228, 0.938, 0.9685], ["Ti", 0.35, 0.8716, 0.9225], ["O", 0.0965, 0.948, 0.466], ["O", 0.4126, 0.5619, 0.7868], ["O", 0.1366, 0.1824, 0.9814], ["O", 0.4013, 0.4609, 0.8808], ["O", 0.0039, 0.6445, 0.8267], ["O", 0.1993, 0.4152, 0.6518], ["Ga", 0.2733, 0.6576, 0.782], ["O", 0.8689, 0.9255, 0.7799], ["O", 0.6408, 0.1203, 0.9817], ["Ti", 0.1771, 0.2552, 0.8261], ["O", 0.5829, 0.8097, 0.8422], ["Ti", 0.1332, 0.1039, 0.7337], ["Ti", 0.432, 0.8041, 0.5584], ["Ga", 0.6654, 0.6463, 0.9339], ["Ga", 0.6146, 0.2144, 0.6297], ["Ga", 0.5126, 0.9509, 0.8528], ["O", 0.6186, 0.0605, 0.8282], ["O", 0.0818, 0.4098, 0.5487], ["O", 0.5716, 0.948, 0.677], ["Ga", 0.6286, 0.1095, 0.4987], ["O", 0.216, 0.0192, 0.7661], ["O", 0.5106, 0.1794, 0.5262], ["O", 0.3559, 0.89, 0.6852], ["O", 0.0732, 0.8964, 0.8259], ["O", 0.5858, 0.0138, 0.4592], ["O", 0.1216, 0.4722, 0.7461], ["O", 0.867, 0.2784, 0.7701], ["Ga", 0.1399, 0.2717, 0.66], ["O", 0.9804, 0.7547, 0.7526], ["O", 0.7169, 0.6947, 0.4708], ["O", 0.6661, 0.3416, 0.6006], ["O", 0.0266, 0.2788, 0.7013], ["O", 0.0031, 0.5439, 0.4838], ["O", 0.3883, 0.8586, 0.9781], ["O", 0.5147, 0.3172, 0.9575], ["Ga", 0.3541, 0.4582, 0.827], ["Ti", 0.8339, 0.9085, 0.915], ["O", 0.0149, 0.5955, 0.6798], ["Ti", 0.4464, 0.3099, 0.9092], ["O", 0.2524, 0.9141, 0.8748], ["O", 0.1719, 0.9563, 0.5324], ["O", 0.7908, 0.2988, 0.88], ["Ti", 0.3973, 0.2545, 0.7061], ["O", 0.3714, 0.3643, 0.4444], ["O", 0.2812, 0.7548, 0.5652], ["Ti", 0.0103, 0.5611, 0.5398], ["Ti", 0.8738, 0.3097, 0.8235], ["O", 0.9491, 0.6778, 0.9517], ["O", 0.1179, 0.2317, 0.7715], ["O", 0.4353, 0.9493, 0.5364], ["O", 0.9072, 0.5091, 0.75], ["Ti", 0.4953, 0.539, 0.7382], ["O", 0.9943, 0.9246, 0.908], ["O", 0.2413, 0.1845, 0.6962], ["O", 0.2077, 0.1826, 0.4662], ["O", 0.5325, 0.7018, 0.5355], ["O", 0.0533, 0.731, 0.5382], ["O", 0.8696, 0.8762, 0.4475], ["O", 0.2041, 0.6898, 0.7324], ["O", 0.2156, 0.7234, 0.47], ["O", 0.7671, 0.6813, 0.8023], ["O", 0.3167, 0.2259, 0.9191], ["O", 0.6441, 0.5038, 0.7528], ["O", 0.5554, 0.6552, 0.9712], ["Ti", 0.0157, 0.2968, 0.5771], ["Ti", 0.7772, 0.5396, 0.7798], ["O", 0.4218, 0.4103, 0.7193], ["O", 0.6795, 0.5847, 0.8796], ["O", 0.149, 0.5772, 0.8984], ["Ga", 0.3097, 0.5691, 0.9127], ["Ti", 0.6979, 0.1509, 0.8673], ["O", 0.5581, 0.2335, 0.8807], ["Ti", 0.0156, 0.3505, 0.7479], ["Ti", 0.6126, 0.6088, 0.5002], ["Ga", 0.1334, 0.8222, 0.5018], ["O", 0.3064, 0.4723, 0.9571], ["O", 0.8459, 0.8357, 0.8551], ["O", 0.3228, 0.307, 0.8144], ["O", 0.476, 0.9492, 0.9051], ["Ti", 0.158, 0.2706, 0.9231], ["O", 0.2605, 0.1413, 0.5471], ["O", 0.8677, 0.3453, 0.988], ["Ti", 0.4139, 0.0967, 0.5569], ["Ti", 0.1393, 0.7587, 0.5908], ["O", 0.7399, 0.217, 0.4764]]}, "definitions": "The barrier for holes is the channel's valence edge less the insulator's, and that for electrons is the insulator's conduction edge less the channel's. By our own rule, the glass's valence edge passes over one filled level for every 20 anions, which in oxides usually puts it 0.2 to 0.7 eV under the highest, and with nitrogen can put it further. Its conduction edge passes over up to as many empty levels that are spread over fewer than ten atoms.", "run_times": ["r²SCAN and HSE06 on the channel's crystal in our DFT code (8 atoms): 44 s on 16 vCPUs (Intel Xeon).", "melt, quench and vibrations of the glass with PET-MAD, 6 runs (114 atoms): 1,503 to 3,183 s each on 4 vCPUs (AMD EPYC, Intel Xeon).", "r²SCAN relaxation of the glass in our DFT code, 6 runs (114 atoms): 190 to 636 s each on 16 vCPUs (AMD EPYC).", "levels of the glass in our DFT code, once with HSE06 and twice with dielectric-dependent PBE0, 6 runs (114 atoms): 344 to 808 s each on 16 vCPUs (AMD EPYC).", "melt and quench of the insulator on the channel with PET-MAD, 10 runs (238 atoms): 566 to 1,295 s each on 16 vCPUs (AMD EPYC, Intel Xeon).", "r²SCAN relaxation of the stack in our DFT code, 10 runs (238 atoms): 259 to 863 s each on 16 vCPUs (AMD EPYC, Intel Xeon)."]}